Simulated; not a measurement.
{"material": "amorphous SiO₂/largely crystalline HfO₂ with an oxide layer of 75% Ti and 25% Dy", "family": "dipole layers between amorphous silica and largely crystalline hafnia", "design": {"dopant": "Dy", "codopant": "Ti", "share": 75}, "added_cations_1e14_per_cm2": {"Dy": 1.81, "Ti": 5.44}, "method": "Learned potentials made this structure. NEP89 quenched the two films, and PET-MAD relaxed them, and then, with every mass set to 25 u, melted the middle of the stack at 5000 K, held it at 3200 K for 4.5 ps, cooled it to 1400 K in 9 ps and then to 100 K, and relaxed it. r²SCAN in our DFT code at 500 eV (PAW, Γ point, dipole correction) then relaxed it for up to 12 steps, towards 0.12 eV/Å. Atoms tagged 0 stayed where the potentials put them, and those tagged 2 moved as one body. The undoped stacks' and crystalline oxides' values were calculated beforehand in our DFT code, with the same PAW files. A threshold shift is the vacuum step of a blank, which is the same stack with a layer of HfO₂, less this stack's. The learned potential is poor for open 4f shells, so it melted Y in place of Dy, and only the DFT relaxation tells the two apart. There Dy is trivalent, with its 4f electrons held in the core, so their levels are left out of the gap.", "check_against_measurements": {"summary": "This method missed its check against measured shifts twice. At first, against the stack with no layer, only three of La, Al, Y, Mg and Sc had the right sign, where four were asked. The blank was brought in after that, and Ti, Ta, Sr and three lanthanides were tried, the last with Y standing in for them in the melt. Differences between layers were then 0.32 V off (root mean square), where 0.25 was allowed and predicting no change gives 0.44. Against the blank, ten of the 11 shifts were too negative, and two of the three measured as positive weren't reproduced. The most negative shift was about twice the largest reported for it, and for the four new elements with negative measured shifts, differences were no better than predicting none. So the check supports a large change's direction, and not its size. Most measured doses are unknown, and two values are inferred from abstracts. The other elements, and the gap, thickness and energy, are unchecked.", "properties": {"threshold shift": {"bar": "missed, with differences between layers 0.32 V off, where 0.25 was allowed and predicting no change gives 0.44, and two of three measured positive shifts not reproduced", "least_change_taken_as_resolved": "0.75 V"}}}, "limits": "There is no silicon channel, gate metal or fixed charge, and the layer was put at the interface by hand. The potentials have no explicit long-range electrostatics. PET-MAD's energies favour large dipoles more than r²SCAN's do, so it probably exaggerates differences between layers. The slab's free faces can set its gap. The melt's height is fixed by an assumed volume for each oxide, which the added thickness mostly repeats.", "caution": "Some of these results are doubtful; see the notes after them.", "zero_of_the_shifts": "The blank only adds HfO₂ to HfO₂, which should shift nothing, yet its vacuum step lies 0.26 ± 0.05 V from that of the stack with no layer, for an unknown cause. So the zero of these shifts is unsure by about that much, and those from the blank were mostly more negative than the measured ones. This layer's mean shift is negative from the blank and positive from the stack with no layer, so the calculation doesn't show which way it moves a threshold.", "cells": 127, "threshold_shift_V": {"mean": -0.011, "standard_error": 0.064}, "added_thickness_angstrom": {"mean": 2.475, "standard_error": 0.023}, "slab_gap_r2SCAN_plus_HSE06_opening_eV": {"mean": 4.25, "standard_error": 0.042}, "energy_per_cation_from_crystalline_oxide_eV": {"mean": 0.06, "standard_error": 0.028}, "single_cells_shifts_V": [-0.93, 0.66, -0.88, -0.34, -0.29, -0.02, 0.41, -1.06, 0.73, -1.8, -1.17, 0.36, -0.72, 0.52, 1.09, 0.07, -0.31, 0.05, 0.56, 0.23, -0.74, 1.55, -0.43, -0.02, 0.2, -0.3, -0.11, 0.35, 0.35, 1.44, -1.07, -0.3, -0.72, 0.8, 0.19, -0.85, 0.59, -0.41, -0.31, -0.31, -0.14, -1.59, -1.0, 0.44, 0.69, 1.2, 1.25, 0.87, 0.56, 0.29, -0.9, -0.58, 0.1, 1.18, 0.66, -1.42, -0.02, 0.71, -0.76, 0.21, -0.37, 0.03, 0.05, 0.18, -0.73, -0.7, 0.22, 0.11, 0.07, 0.31, 1.03, 0.81, 0.47, 0.5, -0.34, 1.23, -0.87, 0.77, 0.04, -0.47, -0.21, 0.12, -0.47, -0.3, 0.1, -0.26, 0.54, 0.09, -0.45, 0.25, -0.13, 1.09, 0.7, 0.78, 0.5, -0.53, -0.57, -0.62, -0.7, 0.07, 0.59, 0.76, -0.64, 1.86, -0.71, -0.09, 0.85, -0.45, -0.34, -0.97, -0.8, -0.06, -1.53, -0.7, 0.53, -0.43, 1.41, 0.66, 0.66, -0.68, -0.13, -0.07, -0.26, -1.8, -0.21, 0.26, -0.27], "report": "Means over 127 cells, each ± its standard error. Learned potentials melted, quenched and relaxed them, and r²SCAN relaxed their middles further.\nLeft out: 1 because an atom of the melt reached an outer face.\nThreshold shift from the blank: −0.01 ± 0.06 V. Single cells scatter by 0.72 V, with quartiles of −0.47, −0.02 and +0.53 V.\nThat is a dipole of −0.00 ± 0.02 D for each added cation, counted positive where the hafnia's side is positive.\nFrom the stack with no layer, the shift would be +0.26 ± 0.07 V. The check against measurements didn't settle which zero is better. The two zeros give opposite signs here.\nFormal ionic charges on the same atoms, with no electronic screening, would give −0.13 ± 0.28 V from the blank.\nIn 4 of the cells, HSE06 at fixed atoms moves the shift by −0.03 ± 0.04 V. That isn't included.\nMeasured with Dy alone, in other stacks: about −0.25 V from a 1 nm cap, of which an unknown share reached the interface (Van Elshocht et al., Journal of Vacuum Science and Technology B 27, 209, 2009).\nMeasured with Ti alone, in other stacks: about +0.25 V for 1 nm of its oxide (Maeng et al., Applied Physics Letters 96, 082905, 2010).\nDy: effective coordination number 5.3, with Dy–O bonds of 2.26 Å. Of its oxygens, 37% also bind Si and 54% Hf. Its depths have a standard deviation of 1.9 Å.\nTi: effective coordination number 4.3, with Ti–O bonds of 1.87 Å. Of its oxygens, 32% also bind Si and 57% Hf. Its depths have a standard deviation of 1.8 Å.\nAgainst the stack with no layer, Si–O–Si bridges change by −2.0 ± 0.2 a cell, and oxygens on just one Si by +4.0 ± 0.4. Against the blank, whose HfO₂ itself opens about two bridges, they change by +0.1 ± 0.2 and −0.1 ± 0.4.\nThickness added to the stack with no layer: +2.48 ± 0.02 Å. The melt was held 2.45 Å taller, by an assumed 33.7 Å³ for each added cation with its oxygen, so this thickness mostly repeats an input.\nGap of the whole slab: 4.25 ± 0.04 eV, against 5.10 in the blank. It is r²SCAN's mean of 3.00 eV, plus the 1.25 eV that HSE06 adds in 4 of the cells.\nIn r²SCAN the highest filled state lies 95% on O, with 29% in the two unmelted outer layers. In r²SCAN the lowest empty state lies 76% on Ti, 20% on O, with 1% in the two unmelted outer layers. A state's shares are as our DFT code divides it among the atoms, and another division would give other shares.\nEnergy to take in a cation from Dy₂O₃ (space group 206, relaxed in r²SCAN in VASP) and TiO₂ (space group 136, relaxed in r²SCAN in VASP): +0.06 ± 0.03 eV. It includes what the fast quench leaves in the glass.\nThe learned potential is poor for open 4f shells, so it melted Y in place of Dy, and only the DFT relaxation tells the two apart. There Dy is trivalent, with its 4f electrons held in the core, so their levels are left out of the gap.\nr²SCAN's root mean square force on the melted atoms was 0.17 eV/Å before it relaxed them. The largest force left in a cell has a median of 0.10 eV/Å, and is at most 1.67.", "notes_on_the_results": {"known_limit": "Where our DFT code holds a lanthanide's 4f shell in the core, it uses pslibrary's PAW files with an added f projector. That projector was set by agreement with VASP, so a repeat in VASP isn't wholly independent. "}, "run_times": ["melt and quench of 2 cells with the learned potential PET-MAD, 64 runs (167 atoms): 2,048 to 5,146 s each on 4 vCPUs (AMD EPYC, Intel Xeon).", "r²SCAN relaxation in our DFT code, 127 runs (167 atoms): 100 to 1,174 s each on 16 vCPUs (AMD EPYC, Intel Xeon).", "HSE06 single point in our DFT code, 4 runs (167 atoms): 507 to 1,115 s each on 16 vCPUs (AMD EPYC, Intel Xeon)."]}